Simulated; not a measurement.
{"formula": "MgSe2", "space_group": "Pa-3", "property": "quasiparticle band gap", "method": {"name": "G₀W₀ from r²SCAN, without phonons or spin–orbit coupling, but for the values that name the coupling", "program": "dft", "known_error": "In our tests on 44 semiconductors without heavy atoms, none an oxide, G₀W₀ from r²SCAN missed the measured band gap by 0.15 eV on average, and was more often too wide."}, "notes": ["For the gap with spin–orbit coupling, each band edge is moved as the coupling moves it in r²SCAN.", "Excitons absorb light below this gap: by some tens of meV in a covalent semiconductor, by up to several tenths of an eV in an oxide, and by 1 to 4 eV where molecular ions or separate groups, such as NO₂⁻ or VO₄³⁻, hold them.", "The DFT code gives the quasiparticle levels, and our own scripts extrapolate them in plane waves and k-points and interpolate them onto a denser mesh of k-points.", "Coordinates of k are in the reciprocal axes of the conventional cell."], "values": {"band_gap_eV": 3.25, "gap_type": "indirect", "valence_top_at": "Γ", "conduction_bottom_at": "near k = (0.23, 0.23, 0.23)", "least_direct_gap_eV": 3.45, "least_direct_gap_at": "Γ", "numerical_error_eV": 0.06, "quasiparticle_weight_at_valence_top": 0.78, "quasiparticle_weight_at_conduction_bottom": 0.78, "gap_between_the_same_states_in_r²SCAN_eV": 2.09, "gap_between_the_same_states_with_bare_exchange_eV": 8.6, "band_gap_with_spin_orbit_eV": 3.23, "least_direct_gap_with_spin_orbit_eV": 3.43}, "structure": {"cell": {"a": 6.473}, "sites": [["Mg", "4a", 0, 0, 0], ["Se", "8c", 0.394, 0.394, 0.394]], "relaxed_in": "r²SCAN", "starting_structure": "a calculated one from the Materials Project"}, "ground_state": {"method": "r²SCAN", "program": "dft", "energy_above_hull_meV_per_atom": 0, "band_gap_eV": 2.08, "magnetic_order": "none"}, "notes_on_the_results": {"notes": ["On 32 k-points, with the screening and the empty bands cut off at 100 eV, G₀W₀'s gap is an unconverged 3.19 eV. Extrapolating the mesh, from 16 and 32 points, changes that by +0.01 eV. Extrapolating the basis, by runs with harder PAW files and cutoffs of up to 260 eV on a coarser mesh, and by a remainder that is fitted to higher cutoffs in small cells, changes it by +0.05 eV. An edge lies between the mesh's points, where the correction is interpolated. The numerical error is about ±0.06 eV, mostly from the basis.", "Spin–orbit coupling changes r²SCAN's gap by under 0.02 eV."]}, "run_times": {"this_property": ["G₀W₀@r²SCAN quasiparticle energies with their ground state, 4 runs (12 atoms): from 13 s (4 k-points, 700 bands, 100 eV screening cutoff) to 42 s (4 k-points, 1,389 bands, 165 eV screening cutoff) on 4 vCPUs (AMD EPYC), summing to 1.8 min.", "G₀W₀@r²SCAN quasiparticle energies with their ground state, 2 runs (12 atoms): 16 s (32 k-points, 700 bands, 100 eV screening cutoff) and 37 s (4 k-points, 2,666 bands, 260 eV screening cutoff) on 16 vCPUs (AMD EPYC).", "r²SCAN single point with band energies (12 atoms, 32 k-points, bands at 2 k-points): 6 s on 4 vCPUs (AMD EPYC).", "r²SCAN+SOC single point with band energies (12 atoms, 32 k-points, with a search for the band edges over many further k-points): 12 s on 16 vCPUs (AMD EPYC).", "Together these used 25 vCPU-minutes."]}}